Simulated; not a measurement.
{"what": "One Xe atom of 6.8 eV hits bare Pt(111), at 45° from the normal, as an ion from a plasma would", "aimed_at": "point 18 of an evenly scattered sequence, travelling at 322° from the x axis", "series": "Other records change one of the energy, the projectile, the angle, the aim and the surface.", "method": "Born–Oppenheimer dynamics on r²SCAN forces from plane-wave PAW DFT in VASP, at a cutoff of 400 eV, with the PAW files Pt and Xe_GW, the Γ point, Gaussian smearing of 0.2 eV and no dipole correction. Our script moved the atoms by velocity Verlet, with a varying time step. The slab was relaxed in r²SCAN, to forces of 0.02 eV/Å, and starts at rest, with no thermal or zero-point motion. The Xe arrives as a neutral atom with 6.8 eV far from the surface, and stands for an ion that has been neutralised on its way in. The atoms at the slab's back are on weak springs, with friction and a mass of at least 16 daltons, so that they take up the shock as a deep solid would. Atoms over 5.5 Å to the side of the first contact have a weaker friction, which takes up what would have spread sideways, unless the projectile has touched them or they're off their sites. Spin-polarised states are tried as atoms come loose, but only for H and for those with two or more unpaired electrons when free, and not always for fast ones, which can be taken out from 1 Å beyond a bond's length. If a trial's state is lower, and the atom or group that gains the moment is loose, that gets the difference back as motion, having been pulled back by too high a state. Otherwise the difference is lost. Whatever comes clear of the slab is taken out of the cell, and its energy is corrected for the rest of its way by calculating it and the slab apart. The run ends 60 fs after the last atom had 1 eV or was on its way out, or at a limit of time or steps. It goes on for up to 510 fs after the hardest collision while a halogen, or a projectile heavier than He, is driven in and most of the energy is potential, since it may then rebound. If a bond has changed, an atom other than H is over 2 Å from its place, or the slab has gained or lost an atom, it's then relaxed with its back held, which is a sudden quench.", "surface": "The slab was cut from the bulk crystal, with 5 atomic layers. The lowest 2 are held at the bulk's places. For this impact it was repeated sideways, to 2.33 times the area. The cell is Pt₁₄₀, over 187 Å², and 9.0 Å thick. Here only 28 atoms count as its back, and the rest are free.", "known_errors": "This is one trajectory, and no yield or mean. The first collision changes smoothly with the aim and the energy, but what leaves and what damage stays can change wholly with a shift of a few tenths of an Å, as a real surface's vibrations would bring. The surface is undamaged, where one under a plasma is soon disordered. The electrons stay in their ground state, so an ion's neutralisation energy and any heating of the electrons are left out. The usual cells' sizes and frictions were tested with the learned potential NEP89 and a ZBL repulsion, on 780 impacts of Ar at 25 to 75 eV on 13 surfaces, against cells of about 800 to 1,500 atoms, which for the amorphous ones were wider but no deeper. The projectile's fate was the same in 97%, and the energy that it kept differed by a mean 0.4% of the impact's. Where either cell lost an atom off its top, both lost as many in about 70%. The counts of broken bonds differed by 28% of their mean. In r²SCAN this method passed our check against measured scattering and trapping of noble gases on Pt and W, which doesn't test damage or sputtering. For Xe of 4 to 14 eV on Pt(111), the 89 of 96 trajectories that left at the measured angles lost a mean 47% of their energy, against 53% measured at 800 K (Rettner, Barker and Bethune, Phys. Rev. Lett. 67, 2183 (1991), read off a later replot). Their mean error was 11% of the loss, and 34% of its larger changes, of which 94% had the right sign. That met the mark that we had set beforehand. Of He atoms of 8, 15 and 25 eV on W(100), in a narrower cell of 64 atoms with the c(2×2) reconstruction, 0 of 32, 4 of 32, 9 of 32 weren't reflected, which a thin slab and a short run overstate, against 1%, 6%, 20% measured (van Gorkum and Kornelsen, Radiat. Eff. 52, 25 (1980)). That met the mark that we had set beforehand.", "depths": "Depths count down from the host's top, which is the highest atom of its own elements in the slab at rest, outside any loose molecule, and are negative above that. Bonds are judged by distance.", "first_atoms_near_the_line_of_flight_in_r²SCAN": [{"atom": "Pt", "depth_Å": 0.0, "off_the_line_by_Å": 1.09, "bonded_to": "9 Pt", "its_shortest_bond_Å": 2.77, "Bader_charge_e": -0.05}, {"atom": "Pt", "depth_Å": 0.0, "off_the_line_by_Å": 1.0, "bonded_to": "9 Pt", "its_shortest_bond_Å": 2.77, "Bader_charge_e": -0.05}, {"atom": "Pt", "depth_Å": 2.33, "off_the_line_by_Å": 1.77, "bonded_to": "12 Pt", "its_shortest_bond_Å": 2.77, "Bader_charge_e": 0.04}, {"atom": "Pt", "depth_Å": 2.33, "off_the_line_by_Å": 1.8, "bonded_to": "12 Pt", "its_shortest_bond_Å": 2.78, "Bader_charge_e": 0.04}], "outcome_in_r²SCAN": "The Xe is reflected, and keeps 3.59 eV (52.8% of its energy). Nothing else leaves within 394 fs. No bond is left broken or new.", "the_trajectory_in_r²SCAN": {"fs": 394, "steps": 78, "the_projectile's_greatest_depth_Å": -1.92, "its_closest_approaches_Å": {"Pt": 2.14}, "what_came_clear": [{"what": "Xe", "through": "the top", "clear_after_fs": 334, "kinetic_energy_far_away_eV": 3.59, "degrees_from_the_normal": 55, "turned_by_degrees": 82, "cost_of_the_rest_of_its_way_when_taken_out_eV": 0.04}], "greatest_kinetic_energy_of_one_of_the_slab's_atoms_eV": {"Pt": {"in_the_trajectory": 1.89, "from_a_head-on_collision_of_two_free_atoms": 6.54}}, "where_the_energy_is_at_the_end_eV": {"the_motion_of_all_that_left": 3.59, "the_motion_of_all_that_stayed": 1.3, "potential_energy": 1.12, "taken_up_by_friction": 0.75, "lost_by_the_total's_error": 0.03}, "some_steps": {"columns": ["fs", "the projectile's depth, Å", "its kinetic energy, eV", "its nearest atom, Å", "the slab's kinetic energy, eV", "the potential energy, eV"], "rows": [[1.3, -4.34, 6.85, "Pt 4.45", 0.0, -0.06], [24.0, -3.83, 6.89, "Pt 3.95", 0.0, -0.1], [44.4, -3.37, 6.91, "Pt 3.56", 0.0, -0.11], [64.9, -2.91, 6.78, "Pt 3.26", 0.0, 0.01], [85.7, -2.46, 6.34, "Pt 2.75", 0.01, 0.44], [107.9, -2.05, 4.5, "Pt 2.24", 0.17, 2.1], [118.5, -1.94, 2.99, "Pt 2.14", 0.73, 3.09], [142.0, -2.01, 3.03, "Pt 2.47", 2.12, 1.61], [200.0, -2.71, 3.67, "Pt 3.30", 1.41, 1.68], [227.9, -3.1, 3.72, "Pt 3.50", 1.03, 1.98], [255.7, -3.49, 3.71, "Pt 3.78", 1.25, 1.72], [311.6, -4.26, 3.64, "Pt 4.56", 1.41, 1.39], [352.1, null, null, null, 1.53, 1.13], [394.1, null, null, null, 1.31, 1.12]]}}, "the_hardest_collision": {"about": "The step with the greatest force on the projectile, before anything had left. Its potential energy counts from the slab at rest and the projectile far away, and is a single point in each method on r²SCAN's structures. ", "fs": 118.5, "depth_Å": -1.94, "nearest_atom": "Pt", "distance_Å": 2.14, "r²SCAN_force_eV_per_Å": 12.8, "the_projectile's_kinetic_energy_eV": 2.99, "potential_energy_eV": {"r²SCAN": 3.09, "r²SCAN+rVV10": 2.76, "PBEsol": 2.56, "RPBE": 3.89}, "the_methods'_spread": "1.33 eV, which is 20% of the impact's energy"}, "starting_structure": {"about": "36 atoms at and beneath the first contact, relaxed in r²SCAN. All places are in Cartesian Å, with x and y from the aim, and z from the host's top. The line of flight crosses x = y = 0 at z = 2.00.", "cell": [[14.422, 2.776, 0.0], [-9.615, 11.102, 0.0], [0.0, 0.0, 23.0]], "atoms": ["Pt 0.19 -0.82 0.00", "Pt -2.22 0.57 0.00", "Pt -2.21 3.35 0.00", "Pt 0.19 -3.59 0.00", "Pt 2.59 -2.21 0.00", "Pt -4.62 1.96 0.00", "Pt 2.59 3.35 0.00", "Pt -4.62 -3.59 0.00", "Pt -4.62 4.73 0.00", "Pt 5.00 1.96 0.00", "Pt 0.19 1.96 0.00", "Pt -2.21 -2.21 0.00", "Pt 2.59 0.57 0.00", "Pt -4.62 -0.82 0.00", "Pt 0.19 4.73 0.00", "Pt -2.21 -4.98 0.00", "Pt 5.00 -0.82 0.00", "Pt -0.61 0.57 -2.33", "Pt -0.61 -2.20 -2.33", "Pt -3.01 -0.81 -2.33", "Pt 1.79 -0.82 -2.33", "Pt -3.01 1.96 -2.33", "Pt 1.79 1.96 -2.33", "Pt -0.61 3.35 -2.33", "Pt -3.01 -3.59 -2.33", "Pt 1.79 -3.59 -2.33", "Pt -5.42 0.57 -2.33", "Pt 4.20 0.57 -2.33", "Pt -3.02 4.74 -2.33", "Pt 1.79 4.74 -2.33", "Pt -1.41 -0.81 -4.62", "Pt 0.99 0.57 -4.62", "Pt -1.41 1.96 -4.62", "Pt 0.99 -2.20 -4.62", "Pt -3.82 0.58 -4.62", "Pt 0.99 3.35 -4.62"]}, "run_times": ["r²SCAN relaxation in VASP (140 atoms): 4,048 s on 32 vCPUs (AMD EPYC).", "single points of a free atom or molecule in VASP, in several spin states (r²SCAN) (1 atoms): 139 s on 16 vCPUs (AMD EPYC).", "a leg of a r²SCAN trajectory in VASP (141 atoms): 11,988 s on 32 vCPUs (AMD EPYC).", "single points in VASP (r²SCAN, r²SCAN+rVV10, PBEsol, RPBE), 2 runs (140 to 141 atoms): 1,126 to 1,139 s each on 32 vCPUs (Intel Xeon).", "single points of a free atom or molecule in VASP, in several spin states (r²SCAN, r²SCAN+rVV10, PBEsol, RPBE) (1 atoms): 111 s on 16 vCPUs (AMD EPYC).", "r²SCAN single point in VASP, with Bader's charges by critic2 (140 atoms): 1,088 s on 32 vCPUs (Intel Xeon)."]}